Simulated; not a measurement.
{"formula": "YFe4P12", "space_group": "Im-3", "property": "vacancy", "of": {"defect": "Y vacancy", "charge": 0}, "method": {"name": "r²SCAN supercell, relaxed in a fixed cell", "program": "dft", "known_error": "In 25 pure metals the vacancy's energy was 0.3 eV from the measured one on average and up to 1.1 eV off; no alloy or metallic compound was checked, and of magnetic compounds only two oxides, whose O vacancies were 0.3 and 0.9 eV too high."}, "notes": ["The remaining notes are on the crystal's structure and ground state.", "r²SCAN puts the magnetic metals Cr, Fe and Co too low in energy beside many of their compounds, so one that has been made can seem unstable, most of all where that element is among its competing phases."], "structure": {"cell": {"a": 7.757}, "sites": [["Y", "2a", 0, 0, 0], ["Fe", "8c", 0.25, 0.25, 0.25], ["P", "24g", 0, 0.1499, 0.3521]], "relaxed_in": "r²SCAN", "starting_structure": "a calculated one from the Materials Cloud three-dimensional crystals database, as copied in the data set Massive Atomic Diversity"}, "values": {"formation_energy_with_its_atom_put_in_its_element_eV": null, "element_as": null, "change_of_net_moment_muB": null}, "ground_state": {"method": "r²SCAN", "program": "dft", "energy_above_hull_meV_per_atom": 31, "magnetic_order": "none"}, "notes_on_the_results": {"notes": ["Its energy isn't settled. It changes the moments of atoms over 5.2 Å away by up to 0.3 μB, so either its own holes or electrons have settled far from it, or the whole supercell has turned magnetic. In a supercell of 68 atoms that repeats every 11.0 Å, the calculation gave 4.92 eV for the vacancy, against hcp Y (space group P6_3/mmc, ferromagnetic in r²SCAN, unlike the real metal; the moments lower that metal by about 40 meV per Y atom). The cell's net moment changed by 5.23 μB. A lone vacancy's energy in this crystal may be very different, so nothing here counts as a value. A learned potential (PET-OMat) gave DFT its first guess."]}, "run_times": {"this_property": ["The learned potential PET-OMat, relaxations of a supercell with a vacancy (67 atoms, 1 defect position): 33 s on 16 vCPUs (AMD EPYC).", "r²SCAN relaxation in a fixed cell, 3 runs (16 k-points): from 14 s (68 atoms, 5 steps) to 27 s (67 atoms, spin-polarised, 4 steps) on 16 vCPUs, summing to 56 s.", "r²SCAN single point, 7 runs: from 9 s (17 atoms, 864 k-points) to 82 s (67 atoms, 6×6×6 k-mesh, spin-polarised) on 16 vCPUs (Intel Xeon), summing to 5.1 min.", "r²SCAN single point (17 atoms, 4×4×4 k-mesh): 6 s on 4 vCPUs (Intel Xeon).", "Together these used 1.8 vCPU-hours.", "Its runs, timed or not, include those on the perfect crystal, but not any shared ones behind its element's energy."]}}